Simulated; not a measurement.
{"material": "amorphous SiO₂/largely crystalline HfO₂ with an oxide layer of 50% La and 50% Sm", "family": "dipole layers between amorphous silica and largely crystalline hafnia", "design": {"dopant": "La", "codopant": "Sm", "share": 50}, "added_cations_1e14_per_cm2": {"La": 3.63, "Sm": 3.63}, "method": "Learned potentials made this structure. NEP89 quenched the two films, and PET-MAD relaxed them, and then, with every mass set to 25 u, melted the middle of the stack at 5000 K, held it at 3200 K for 4.5 ps, cooled it to 1400 K in 9 ps and then to 100 K, and relaxed it. r²SCAN in our DFT code at 500 eV (PAW, Γ point, dipole correction) then relaxed it for up to 12 steps, towards 0.12 eV/Å. Atoms tagged 0 stayed where the potentials put them, and those tagged 2 moved as one body. The undoped stacks' and crystalline oxides' values were calculated beforehand in our DFT code, with the same PAW files. A threshold shift is the vacuum step of a blank, which is the same stack with a layer of HfO₂, less this stack's. The learned potential is poor for open 4f shells, so it melted Y in place of Sm, and only the DFT relaxation tells the two apart. There Sm is trivalent, with its 4f electrons held in the core, so their levels are left out of the gap.", "check_against_measurements": "This method missed its check: for six elements, differences between mean shifts were 0.32 V off, where 0.25 was allowed and predicting no change gives 0.44. That supports a large change's direction, and not its size. The other quantities are unchecked. No measured shift was compared for Sm.", "limits": "There is no silicon channel, gate metal or fixed charge, and the layer was put at the interface by hand. The potentials have no explicit long-range electrostatics. PET-MAD's energies favour large dipoles more than r²SCAN's do, so it probably exaggerates differences between layers. The slab's free faces can set its gap. The melt's height is fixed by an assumed volume for each oxide, which the added thickness mostly repeats.", "note": "This is one small glass. Its step scatters from glass to glass by 0.6 to 1.2 V, depending on the layer, so only the mean of many is a prediction. A state's shares are as our DFT code divides it among the atoms, and another division would give other shares.", "caution": "Some of these results are doubtful; see the notes after them.", "zero_of_the_shifts": "The blank only adds HfO₂ to HfO₂, which should shift nothing, yet its vacuum step lies 0.26 ± 0.05 V from that of the stack with no layer, for an unknown cause. So the zero of these shifts is unsure by about that much, and those from the blank were mostly more negative than the measured ones.", "threshold_shift_of_all_cells_V": {"mean": -0.546, "standard_error": 0.072, "cells": 128, "mean_from_the_stack_with_no_layer": -0.282}, "r2SCAN": {"vacuum_step_hafnia_less_silica_eV": -0.463, "slab_gap_eV": 4.488, "highest_filled_state_shares": {"O": 0.95, "Si": 0.0, "Hf": 0.04, "La": 0.0, "Sm": 0.0}, "lowest_empty_state_shares": {"O": 0.46, "Si": 0.05, "Hf": 0.42, "La": 0.04, "Sm": 0.03}, "threshold_shift_V": -1.164, "largest_force_left_eV_per_angstrom": 0.345, "dopants": {"La": {"effective_coordination_number": 6.05, "oxygen_bond_angstrom": 2.429, "share_of_its_oxygens_on_Si": 0.13, "share_of_its_oxygens_on_Hf": 0.87}, "Sm": {"effective_coordination_number": 6.25, "oxygen_bond_angstrom": 2.368, "share_of_its_oxygens_on_Si": 0.5, "share_of_its_oxygens_on_Hf": 0.65}}, "Si_O_Si_bridges": 43, "oxygens_on_one_Si": 10, "O_O_bonds": 0}, "structure_from_the_learned_potentials": {"cell_angstrom": [10.5, 10.5, 30.0], "elements": "O O O Si O Si Si Si O O O O O O Si O Si Si O O O O O O Si O Si O O Si Si Si O Si O O O Si Si O O O O O O O O Si O O O Si O Si O O O O O O Si O Si O Si O Si O Si O Si O O O O O O O Hf O O O O O O Hf Hf Hf O Hf O Hf O O Hf O O O O O O O O O O Hf O O Hf O O O O Hf O Hf Hf O O O O Hf O Hf O O Hf O O O Hf Hf O O Hf Hf Hf Hf O Hf Hf O O Hf O La Sm La Sm O O O O Sm O La O La O Sm O O O O", "tags": "10100011111111100111100011000101010111110011101110101110000000100111000011211211212212221111122212121121122211221111222221211221111121222221222111111111111111111111", "positions_angstrom": [[3.967, 10.244, 12.429], [4.009, 0.845, 6.046], [8.456, 2.044, 12.911], [4.506, 9.771, 6.161], [3.148, 3.468, 6.513], [2.521, 4.906, 7.109], [2.57, 4.67, 9.855], [8.775, 3.031, 9.511], [6.074, 0.973, 13.143], [0.164, 9.309, 12.993], [6.189, 3.536, 12.512], [8.642, 7.595, 13.059], [1.005, 5.211, 9.906], [0.984, 2.001, 15.66], [4.521, 1.288, 12.695], [4.399, 2.02, 8.406], [7.486, 9.611, 6.352], [3.677, 1.797, 9.873], [7.285, 3.393, 10.11], [3.15, 0.231, 10.055], [3.979, 8.06, 10.93], [7.993, 0.663, 6.211], [10.472, 0.589, 6.595], [8.596, 8.468, 5.938], [4.142, 9.682, 10.873], [0.525, 6.817, 12.139], [9.773, 7.464, 6.494], [3.448, 8.718, 5.449], [9.188, 4.302, 8.623], [6.948, 2.334, 13.346], [3.411, 1.947, 7.108], [6.659, 4.414, 11.205], [0.634, 7.739, 5.604], [9.811, 2.838, 12.415], [2.069, 1.305, 7.766], [2.61, 10.154, 15.752], [0.049, 9.866, 16.113], [9.968, 8.095, 12.241], [1.436, 6.494, 10.856], [9.91, 4.203, 13.282], [2.666, 6.396, 6.401], [0.243, 10.16, 8.991], [9.551, 8.455, 10.674], [2.643, 3.068, 10.041], [0.633, 2.085, 12.988], [9.349, 5.873, 6.421], [5.606, 9.839, 10.109], [1.522, 9.42, 16.714], [1.437, 7.849, 9.942], [8.902, 1.745, 8.489], [4.598, 1.96, 11.201], [9.834, 4.478, 7.134], [5.437, 5.358, 10.656], [7.35, 6.634, 12.864], [9.743, 2.852, 10.797], [1.863, 9.152, 7.29], [10.144, 7.732, 8.07], [6.03, 9.548, 5.579], [9.42, 3.087, 6.329], [0.948, 4.583, 7.283], [9.185, 1.55, 6.889], [3.348, 5.159, 8.467], [5.275, 7.017, 10.671], [7.209, 9.273, 7.915], [2.166, 7.961, 6.175], [6.752, 6.13, 14.3], [0.067, 8.577, 9.401], [7.769, 5.409, 11.85], [1.078, 0.036, 7.651], [4.611, 9.432, 7.758], [5.838, 8.989, 8.713], [5.655, 7.423, 9.101], [3.259, 1.772, 19.312], [4.869, 1.267, 17.004], [1.747, 4.326, 24.498], [0.624, 2.782, 18.612], [3.661, 9.54, 20.128], [4.186, 0.817, 24.548], [1.714, 9.622, 20.292], [0.467, 4.323, 20.931], [1.782, 2.58, 22.541], [3.244, 3.782, 16.927], [1.746, 0.826, 24.495], [6.998, 7.821, 24.499], [5.788, 1.041, 20.936], [5.623, 4.32, 23.025], [0.375, 4.323, 23.023], [8.292, 6.069, 24.123], [3.201, 6.639, 19.066], [1.654, 2.712, 20.358], [6.655, 2.78, 14.85], [7.182, 6.056, 20.429], [0.527, 5.899, 18.662], [4.188, 4.319, 24.549], [5.623, 0.818, 23.026], [9.436, 0.822, 24.551], [9.4, 9.417, 18.99], [1.784, 9.571, 22.541], [0.944, 7.865, 20.812], [9.439, 4.321, 24.548], [6.168, 2.348, 18.845], [4.526, 9.3, 17.749], [9.755, 2.574, 22.733], [5.941, 4.215, 16.748], [8.504, 1.066, 20.214], [8.29, 9.569, 24.124], [9.76, 9.574, 22.735], [4.507, 2.569, 22.735], [7.982, 9.543, 20.458], [5.937, 4.318, 20.903], [7.033, 6.072, 22.539], [9.758, 6.072, 22.729], [7.125, 8.081, 16.475], [6.495, 6.179, 16.374], [5.671, 7.518, 20.947], [0.802, 3.751, 14.657], [8.289, 2.571, 24.125], [4.508, 9.568, 22.733], [7.034, 9.566, 22.542], [6.998, 4.323, 24.495], [1.748, 7.82, 24.492], [6.763, 2.303, 16.818], [1.784, 6.068, 22.536], [1.64, 5.951, 20.329], [1.585, 10.152, 18.208], [4.508, 6.069, 22.732], [0.372, 0.825, 23.025], [2.426, 4.846, 14.595], [6.055, 6.351, 18.664], [8.316, 4.352, 19.806], [4.78, 7.929, 19.194], [7.292, 2.607, 20.497], [9.44, 7.819, 24.545], [8.41, 7.562, 20.467], [0.375, 7.82, 23.02], [5.626, 7.818, 23.025], [3.039, 6.068, 24.121], [3.038, 2.571, 24.124], [4.188, 7.818, 24.549], [9.693, 4.435, 18.103], [3.04, 9.568, 24.123], [7.032, 2.57, 22.542], [6.995, 0.82, 24.495], [4.941, 0.534, 19.147], [4.475, 6.293, 16.145], [9.334, 7.863, 17.333], [2.267, 5.866, 16.736], [4.629, 4.302, 18.834], [4.446, 4.093, 14.956], [2.891, 4.315, 20.309], [0.275, 4.712, 16.306], [3.761, 2.102, 13.852], [7.491, 0.451, 16.634], [1.115, 0.306, 14.13], [0.837, 0.824, 20.852], [9.685, 0.906, 17.868], [2.919, 5.737, 11.098], [5.643, 9.712, 15.871], [1.407, 7.836, 16.785], [2.638, 1.718, 17.1], [8.39, 5.77, 17.284], [6.216, 7.432, 11.96], [8.592, 2.88, 17.388], [6.421, 9.517, 19.316]]}, "structure_after_r2SCAN": {"cell_angstrom": [10.5, 10.5, 30.0], "elements": "O O O Si O Si Si Si O O O O O O Si O Si Si O O O O O O Si O Si O O Si Si Si O Si O O O Si Si O O O O O O O O Si O O O Si O Si O O O O O O Si O Si O Si O Si O Si O Si O O O O O O O Hf O O O O O O Hf Hf Hf O Hf O Hf O O Hf O O O O O O O O O O Hf O O Hf O O O O Hf O Hf Hf O O O O Hf O Hf O O Hf O O O Hf Hf O O Hf Hf Hf Hf O Hf Hf O O Hf O La Sm La Sm O O O O Sm O La O La O Sm O O O O", "tags": "10100011111111100111100011000101010111110011101110101110000000100111000011211211212212221111122212121121122211221111222221211221111121222221222111111111111111111111", "positions_angstrom": [[4.105, 10.299, 12.406], [4.009, 0.845, 6.046], [8.839, 2.006, 12.711], [4.506, 9.771, 6.161], [3.148, 3.468, 6.513], [2.521, 4.906, 7.109], [2.598, 4.688, 9.862], [8.873, 3.012, 9.501], [6.407, 0.924, 12.793], [0.23, 9.446, 12.836], [6.491, 3.535, 12.457], [8.739, 7.661, 12.964], [1.043, 5.242, 9.946], [1.577, 1.958, 15.351], [4.813, 1.289, 12.634], [4.399, 2.02, 8.406], [7.486, 9.611, 6.352], [3.722, 1.828, 9.892], [7.378, 3.314, 10.082], [3.198, 0.258, 10.082], [4.054, 8.088, 10.97], [7.993, 0.663, 6.211], [10.472, 0.589, 6.595], [8.596, 8.468, 5.938], [4.214, 9.704, 10.863], [0.671, 6.927, 12.149], [9.773, 7.464, 6.494], [3.448, 8.718, 5.449], [9.188, 4.302, 8.623], [7.322, 2.237, 13.111], [3.411, 1.947, 7.108], [6.819, 4.422, 11.108], [0.634, 7.739, 5.604], [10.207, 2.813, 12.256], [2.069, 1.305, 7.766], [3.355, 10.046, 15.361], [0.812, 9.777, 15.838], [10.068, 8.176, 12.184], [1.52, 6.548, 10.842], [10.355, 4.158, 13.138], [2.666, 6.396, 6.401], [0.243, 10.16, 8.991], [9.588, 8.415, 10.621], [2.684, 3.091, 10.058], [1.082, 2.07, 12.672], [9.349, 5.873, 6.421], [5.656, 9.862, 10.088], [2.312, 9.422, 16.422], [1.502, 7.876, 9.886], [8.902, 1.745, 8.489], [4.693, 2.022, 11.172], [9.834, 4.478, 7.134], [5.534, 5.327, 10.641], [7.549, 6.609, 12.702], [9.98, 2.884, 10.652], [1.863, 9.152, 7.29], [10.144, 7.732, 8.07], [6.03, 9.548, 5.579], [9.42, 3.087, 6.329], [0.948, 4.583, 7.283], [9.185, 1.55, 6.889], [3.348, 5.159, 8.467], [5.314, 6.993, 10.674], [7.209, 9.273, 7.915], [2.166, 7.961, 6.175], [7.107, 5.953, 14.112], [0.104, 8.575, 9.375], [7.967, 5.461, 11.6], [1.078, 0.036, 7.651], [4.611, 9.432, 7.758], [5.838, 8.989, 8.713], [5.655, 7.423, 9.101], [4.109, 1.855, 18.945], [5.766, 1.142, 16.773], [2.637, 4.347, 24.155], [1.44, 2.795, 18.287], [4.349, 9.549, 19.747], [5.076, 0.838, 24.205], [2.346, 9.631, 19.873], [1.295, 4.32, 20.585], [2.672, 2.6, 22.198], [4.062, 3.804, 16.618], [2.636, 0.847, 24.151], [7.889, 7.841, 24.156], [6.622, 1.025, 20.615], [6.514, 4.341, 22.682], [1.266, 4.344, 22.679], [9.182, 6.09, 23.779], [4.0, 6.624, 18.823], [2.513, 2.707, 20.011], [7.078, 2.55, 14.635], [8.002, 6.068, 20.08], [1.318, 5.907, 18.371], [5.079, 4.34, 24.206], [6.514, 0.839, 22.682], [10.327, 0.843, 24.207], [10.622, 9.52, 18.989], [2.674, 9.592, 22.197], [1.74, 7.839, 20.522], [10.33, 4.342, 24.205], [6.933, 2.37, 18.559], [5.378, 9.18, 17.411], [10.645, 2.595, 22.389], [6.818, 4.205, 16.46], [9.282, 1.082, 19.82], [9.18, 9.59, 23.781], [10.65, 9.595, 22.392], [5.397, 2.59, 22.392], [8.838, 9.597, 20.141], [6.774, 4.352, 20.568], [7.924, 6.092, 22.196], [10.648, 6.092, 22.386], [8.055, 8.027, 16.194], [7.296, 6.181, 16.275], [6.597, 7.615, 20.613], [1.419, 3.724, 14.381], [9.179, 2.592, 23.782], [5.399, 9.589, 22.389], [7.925, 9.586, 22.198], [7.888, 4.344, 24.152], [2.638, 7.84, 24.149], [7.555, 2.288, 16.584], [2.675, 6.088, 22.193], [2.464, 5.952, 20.042], [2.454, 10.311, 17.82], [5.399, 6.09, 22.389], [1.263, 0.845, 22.682], [3.047, 4.838, 14.276], [6.811, 6.349, 18.385], [9.158, 4.364, 19.589], [5.513, 7.938, 18.919], [8.109, 2.632, 20.158], [10.33, 7.84, 24.202], [9.221, 7.579, 19.79], [1.266, 7.841, 22.677], [6.517, 7.839, 22.682], [3.93, 6.089, 23.778], [3.929, 2.591, 23.78], [5.079, 7.839, 24.206], [10.507, 4.381, 17.901], [3.93, 9.588, 23.78], [7.922, 2.59, 22.199], [7.886, 0.84, 24.152], [5.714, 0.522, 18.863], [5.258, 6.283, 16.012], [10.216, 7.804, 17.365], [2.988, 5.855, 16.445], [5.388, 4.283, 18.53], [5.265, 4.291, 14.623], [3.722, 4.327, 20.062], [0.956, 4.664, 16.035], [4.203, 2.049, 13.897], [8.43, 0.511, 16.253], [1.722, 0.223, 13.79], [1.684, 0.869, 20.545], [10.54, 0.914, 17.491], [3.018, 5.8, 11.039], [6.643, 9.687, 15.611], [2.186, 7.879, 16.75], [3.505, 1.688, 16.611], [9.172, 5.752, 17.167], [6.303, 7.388, 11.929], [9.36, 2.884, 17.197], [7.322, 9.602, 18.932]]}, "notes_on_the_results": {"known_limit": "Where our DFT code holds a lanthanide's 4f shell in the core, it uses pslibrary's PAW files with an added f projector. That projector was set by agreement with VASP, so a repeat in VASP isn't wholly independent. "}, "run_times": ["melt and quench of 2 cells with the learned potential PET-MAD, 64 runs (164 atoms): 2,513 to 6,662 s each on 4 vCPUs (AMD EPYC, Intel Xeon).", "r²SCAN relaxation in our DFT code, 128 runs (164 atoms): 166 to 1,082 s each on 16 vCPUs (AMD EPYC, Intel Xeon).", "HSE06 single point in our DFT code, 4 runs (164 atoms): 564 to 1,004 s each on 16 vCPUs (AMD EPYC, Intel Xeon)."]}